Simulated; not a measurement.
{"formula": "Sr4AuIn", "space_group": "C2/c", "property": "Bader charges", "method": {"name": "r²SCAN, with Bader's analysis of the density", "program": "our DFT code", "known_error": "In our tests on over 100 crystals, our DFT code's and VASP's mean charges of an element differed by 0.01 e in the median, and by about 0.3 e at most, in perchlorates, where our DFT code's match a calculation with all the electrons."}, "notes": ["Sites are numbered by element in the order of the structure's list, and are given only where an element's atoms differ by 0.05 e or more.", "A Bader charge is not an oxidation state: in a salt it's usually smaller, and in an alloy it also counts how the atoms share the space.", "Our own script averages the atoms' charges, and gives any maximum of the density on a bond between two like atoms of a non-metal or metalloid to those atoms.", "Electrons between the atoms, as in an electride, count as an atom's unless the density has a maximum there.", "The values leave out spin–orbit coupling."], "structure": {"cell": {"a": 10.276, "b": 15.162, "c": 7.382, "beta": 123.34}, "sites": [["Sr", "8f", 0.1207, 0.1782, 0.0872], ["Sr", "8f", 0.2062, 0.4423, 0.2769], ["Au", "4e", 0, 0.0036, 0.25], ["In", "4e", 0, 0.6345, 0.25]], "relaxed_in": "r²SCAN", "starting_structure": "a calculated one from the Alexandria database"}, "values": {"mean_charges_e": {"Sr": 1.16, "Au": -2.0, "In": -2.62}, "charges_of_unlike_sites_e": {"Sr1": 1.18, "Sr2": 1.13}, "mean_basin_volumes_Å3": {"Sr": 28.7, "Au": 51.4, "In": 73.9}}, "ground_state": {"method": "r²SCAN", "program": "our DFT code", "energy_above_hull_meV_per_atom": 64, "magnetic_order": "none"}, "run_times": {"this_property": ["Our DFT code, r²SCAN single point with Bader charges (12 atoms, 192 k-points): 26 s on 16 vCPUs (Intel Xeon)."]}}